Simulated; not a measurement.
{"formula": "ScNiPt6", "space_group": "P4/mmm", "property": "Bader charges", "method": {"name": "r²SCAN, with Bader's analysis of the density", "program": "our DFT code", "known_error": "In our tests on over 100 crystals, our DFT code's and VASP's mean charges of an element differed by 0.01 e in the median, and by about 0.3 e at most, in perchlorates, where our DFT code's match a calculation with all the electrons."}, "notes": ["Sites are numbered by element in the order of the structure's list, and are given only where an element's atoms differ by 0.05 e or more.", "A Bader charge is not an oxidation state: in a salt it's usually smaller, and in an alloy it also counts how the atoms share the space.", "Our own script averages the atoms' charges, and gives any maximum of the density on a bond between two like atoms of a non-metal or metalloid to those atoms.", "Electrons between the atoms, as in an electride, count as an atom's unless the density has a maximum there.", "The values leave out spin–orbit coupling.", "The remaining notes are on the crystal's structure and ground state.", "r²SCAN can give a metal moments that are too large, or that the real one lacks, and can choose the wrong order."], "values": {"mean_charges_e": {"Sc": 1.71, "Ni": 0.59, "Pt": -0.38}, "charges_of_unlike_sites_e": {"Pt1": -0.54, "Pt2": -0.25, "Pt3": -0.38}, "mean_basin_volumes_Å3": {"Sc": 8.9, "Ni": 10.1, "Pt": 16.9}}, "structure": {"cell": {"a": 3.913, "c": 7.879}, "sites": [["Sc", "1a", 0, 0, 0], ["Ni", "1b", 0, 0, 0.5], ["Pt", "1c", 0.5, 0.5, 0], ["Pt", "1d", 0.5, 0.5, 0.5], ["Pt", "4i", 0, 0.5, 0.2562]], "relaxed_in": "r²SCAN", "starting_structure": "a calculated one from the Alexandria database"}, "ground_state": {"method": "r²SCAN", "program": "our DFT code", "energy_above_hull_meV_per_atom": 21, "magnetic_order": "antiferromagnetic"}, "run_times": {"this_property": ["Our DFT code, r²SCAN single point with Bader charges (16 atoms, 400 k-points, spin-polarised): 77 s on 16 vCPUs (AMD EPYC)."]}}